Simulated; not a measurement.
{"formula": "Sc2NiSi2", "space_group": "C2/m", "property": "relaxed structure and formation energy", "method": {"name": "r²SCAN", "program": "dft", "known_error": "On alloys and other crystals with few anions or none in our tests, it missed measured formation enthalpies by 0.05 eV per atom and volumes by 1.5% on average. Its competing phases and elements may have used one too. Put on one zero, their energies agreed within 0.13 meV per atom in nine of ten, but about one magnetic run in fifty ended in another state."}, "notes": ["A learned potential took the relaxation's first steps, and DFT finished it. No distortion of lower symmetry was looked for, except any that an order of spins or orbitals brings, so the crystal may be unstable against one.", "The hull is built from a list of measured and predicted phases of these elements, in the same method. Most of those were relaxed by a learned potential and then loosely by DFT, which in a few left the potential's cell as it was.", "In our tests the cohesive energies of 22 transition metals missed by 0.4 eV per atom on average, and a compound carries its elements' errors in proportion.", "The states at the Fermi level are averaged over about 0.1 eV.", "A label such as Sc1 counts that element's sites, in the structure's order.", "The formation energy is relative to hcp Sc (ferromagnetic in r²SCAN, unlike the real metal; the moments lower that metal by about 40 meV per Sc atom), ferromagnetic fcc Ni and diamond Si.", "Our list of phases has no other structure of this formula, so none was compared.", "r²SCAN can give a metal moments that are too large, or that the real one lacks, and can choose the wrong order."], "structure": {"cell": {"a": 9.726, "b": 3.98, "c": 9.439, "beta": 118.14}, "sites": [["Sc", "4i", 0.0023, 0, 0.3266], ["Sc", "4i", 0.1856, 0, 0.1025], ["Ni", "4i", 0.2749, 0, 0.64], ["Si", "4i", 0.3555, 0, 0.4351], ["Si", "4i", 0.4873, 0, 0.122]], "relaxed_in": "r²SCAN", "before_relaxation": {"source": "a calculated one from the Alexandria database", "space_group": "C2/m", "cell": {"a": 9.767, "b": 3.996, "c": 9.458, "beta": 117.98}, "sites": [["Sc", "4i", 0.002, 0, 0.3266], ["Sc", "4i", 0.1848, 0, 0.1037], ["Ni", "4i", 0.2765, 0, 0.6407], ["Si", "4i", 0.3563, 0, 0.4335], ["Si", "4i", 0.4832, 0, 0.1204]]}}, "values": {"formation_energy_eV_per_atom": -0.894, "energy_above_hull_meV_per_atom": 3, "cohesive_energy_eV_per_atom": 5.3, "band_gap_eV": 0.0, "states_at_fermi_level_per_eV_per_atom": 0.42, "unenhanced_sommerfeld_coefficient_mJ_per_K2_per_mol_of_atoms": 0.99, "density_g_per_cm3": 4.22, "volume_Å3_per_atom": 16.11, "magnetic_order": "ferromagnetic", "kind_of_order_is_decided_in_this_method": true, "net_moment_μB_per_formula_unit": 0.64, "dimensions_of_bonding": 3, "is_polar": false, "nearest_neighbours_Å": {"Ni–Si": 2.29, "Sc–Si": 2.73}, "neighbours": {"Sc1": "7 Si at 2.73 to 3.09 Å, 4 Ni (2 at 2.85, 1 at 2.86 and 1 at 2.89 Å) and 5 Sc at 3.29 to 3.57 Å", "Sc2": "6 Si at 2.77 to 2.85 Å, 2 Ni at 3.02 Å and 7 Sc at 3.19 to 3.57 Å", "Ni": "4 Si (2 at 2.29, 1 at 2.34 and 1 at 2.41 Å) and 6 Sc at 2.85 to 3.02 Å", "Si1": "3 Ni (2 at 2.29 and 1 at 2.41 Å), 1 Si at 2.48 Å and 6 Sc at 2.77 to 3.09 Å", "Si2": "1 Ni at 2.34 Å, 1 Si at 2.43 Å (Ni–Si–Si 114°) and 7 Sc at 2.73 to 2.85 Å"}, "shortest_distances_of_other_pairs_Å": {"Ni–Ni": 3.16}, "lowest_mixture_of_other_formulas": [{"formula": "Sc3Ni2Si3", "space_group": "Cmcm", "share_of_atoms": 0.533, "formation_energy_eV_per_atom": -0.904, "structure_is_from": "the Materials Project"}, {"formula": "Sc3NiSi3", "space_group": "C2/m", "share_of_atoms": 0.467, "formation_energy_eV_per_atom": -0.89, "structure_is_from": "the Materials Project"}], "energy_above_that_mixture_meV_per_atom": 3}, "notes_on_the_results": {"notes": ["The relaxed crystal is itself among the listed phases, one built by analogy with a form of Sc₂FeSi₂."]}, "run_times": {"relaxation_and_ground_state": ["The learned potential PET-OMat, first guess at the structure, which DFT may not use (10 atoms): 14 s on 4 vCPUs (Intel Xeon).", "r²SCAN single point, 2 runs (10 atoms): 15 s (64 k-points, spin-polarised) and 15 s (288 k-points, light settings) on 4 vCPUs (AMD EPYC).", "r²SCAN single point, 17 runs (spin-polarised): from 11 s (10 atoms, 288 k-points, light settings) to 42 s (20 atoms, 192 k-points, light settings) on 16 vCPUs (AMD EPYC), summing to 6.7 min.", "r²SCAN relaxation (10 atoms, 288 k-points, spin-polarised, 6 steps): 23 s on 16 vCPUs (AMD EPYC).", "r²SCAN single point (20 atoms, 192 k-points, spin-polarised, light settings): 58 s on 16 vCPUs (AMD EPYC).", "r²SCAN single point with band energies (10 atoms, 784 k-points, bands at 432 k-points, spin-polarised): 40 s on 16 vCPUs (AMD EPYC).", "Together these used 2.4 vCPU-hours."]}}